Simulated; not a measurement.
{"formula": "PuGa6", "space_group": "P4/nbm", "property": "magnetic ground state among collinear orders", "method": {"name": "r²SCAN", "program": "dft", "known_error": "On compounds of Ce, Yb and the actinides in our tests, it told rightly whether a magnet has a net moment or is an antiferromagnet in 29 of 41, and gave moments to 30 of 43 that have no magnetic order."}, "notes": ["The moments are spins alone, and a site's is that within a sphere whose radius is about 0.4 of its atom's shortest bond.", "The values with spin–orbit coupling rest on a further run, with no atom moved and the spins started along c. All the others leave it out.", "A partly filled 5f shell has several states in r²SCAN, and a calculation can end in one that is up to 0.1 eV per atom above the lowest, with another gap and another ranking of the magnetic orders. In our tests, r²SCAN's volumes for metals with moments on plutonium ran from 6% too small to 10% too large.", "The moments on plutonium are the spins alone, without the orbital moment, which opposes the spin and is usually as large or larger. The real moments on plutonium, and their order, may be quite different, and in many such metals they vanish. With five 5f electrons plutonium's real moment is about 1 μB at most, and with six it is zero, so a larger spin here doesn't mean a larger real moment.", "The fillings of the 5f orbitals in these states weren't compared, so some of the difference between them may not be a coupling of the spins.", "DFT can miss strong correlation in the 5f bands of plutonium, so the real states at the Fermi level may be quite different.", "r²SCAN can give a metal moments that are too large, or that the real one lacks, and can choose the wrong order."], "caution": "Some of these results are doubtful; see the notes after them.", "structure": {"origin_choice": 2, "cell": {"a": 5.944, "c": 7.66}, "sites": [["Pu", "2c", 0.75, 0.25, 0], ["Ga", "4g", 0.25, 0.25, 0.1583], ["Ga", "8m", 0.0424, 0.9576, 0.3456]], "relaxed_in": "r²SCAN", "starting_structure": "a measured one from the Crystallography Open Database"}, "values": {"magnetic_order": "antiferromagnetic", "kind_of_order_is_decided_in_this_method": true, "net_moment_μB_per_formula_unit": 0.0, "site_moments_μB": {"Pu": [5.21, -5.21]}, "with_spin_orbit": {"sizes_of_spin_moments_μB": {"Pu": 4.95}}, "without_it_on_the_same_k_points": {"sizes_of_spin_moments_μB": {"Pu": 5.21}}, "list_of_orders": [{"order": "the ground state's order (spins opposed in all of the Pu–Pu pairs at 4.22 Å, none at 5.97 Å and none at 7.64 Å)", "energy_meV_per_magnetic_atom": -50}, {"order": "spins opposed in none of the Pu–Pu pairs at 4.22 Å, none at 5.97 Å and all at 7.64 Å", "energy_meV_per_magnetic_atom": -43}, {"order": "spins opposed in all of the Pu–Pu pairs at 4.22 Å, none at 5.97 Å and all at 7.64 Å", "energy_meV_per_magnetic_atom": -39}, {"order": "spins opposed in half of the Pu–Pu pairs at 4.22 Å, half at 5.97 Å and all at 7.64 Å", "energy_meV_per_magnetic_atom": -25}, {"order": "parallel spins", "energy_meV_per_magnetic_atom": 0}]}, "ground_state": {"method": "r²SCAN", "program": "dft", "energy_above_hull_meV_per_atom": 0}, "notes_on_the_results": {"notes": ["By their coarse meshes of k-points, the list's energies can be several meV off.", "Spins are opposed in all of the Pu–Pu pairs at 4.20 Å and in none at 5.94 Å. The spins form alternating (100) layers, 3.0 Å apart.", "This is the lowest state found from eight collinear starts. The list's distances and energies, per Pu, are from rougher runs with fewer k-points, on the structure relaxed from parallel spins. With the two compared states relaxed and with the full k-points, this state lies 50 meV per Pu below parallel spins. The list leaves out further states, from −13.2 up."]}}